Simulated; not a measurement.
{"material": "Hf0.5Zr0.5O2 with Ba on 3.12% of the cation sites and compensating vacancies on 1.56% of the O sites, as a (001) film at +2% biaxial strain", "series": ["Hf0.5Zr0.5O2 with 1 X on cation sites and 1 anion vacancy, in a cell of 32 formula units, as a (001) film at +2% strain: the element X changes", "Hf0.5Zr0.5O2 with 1 Ba on cation sites and 1 anion vacancy, in a cell of 32 formula units, as a (001) film: the strain changes", "Fluorite oxides with 1 Ba on cation sites and 1 anion vacancy, in a cell of 32 formula units, as a (001) film at +2% strain: the host changes", "Hf0.5Zr0.5O2 with n Ba on cation sites and n anion vacancies, in a cell of 32 formula units, as a (001) film at +2% strain: the number n changes"], "method": "Plane-wave PAW DFT in our DFT code, with static nuclei, in a neutral periodic cell of 32 formula units, Zr16Hf15BaO63. Structures were searched with the learned potential PET-MAD, which also proposed the steps, and relaxed on r²SCAN+rVV10's forces at the k-point (¼, ¼, ¼). Values in r²SCAN, PBEsol and LDA are each relaxed again in that functional, on its own lattice, and HSE06's are single points on the r²SCAN+rVV10 structures. Energies, gaps and charges are taken on four k-points that include Γ, after a search for lower electronic states, which also tries spin in the main method, and in the others if the gap is narrow. A gap is between the last filled and the first empty level there, a defect's included. The smooth cutoff is centred at 570 eV, or 510 eV in HSE06. The film is a bulk cell with no surfaces, whose plane is held at this strain from the same composition's stress-free polar phase (positive is tensile). It can stretch and shear out of that plane. The polar phase's long axis is a, its polar and spacer layers alternate along b, and its polar axis is c. Space groups are those of the pure oxides. Each phase was tested for a plateau by relaxing its atoms further, towards 0.001 eV/Å, and then its cell if they moved, and any fall of over 0.5 meV per formula unit was kept. The cations are in one fixed quasi-random arrangement. Coordinations are Hoppe's effective ones, with their weighted bond lengths. PET-MAD tried each compensating vacancy or guest anion on each site in turn, separately in each stress-free phase. The search for the tetragonal phase leans against forms in which Hf and Zr lose their eighth bond, and of two searches for a sevenfold phase, one that keeps it whole is preferred to one that half collapses. Each rival phase is clamped to the same plane, in the lowest of the orientations that fit it best. The polar phase has the film's named orientation, and is listed again in its own lowest one, which is the fair match for its rivals. Lattices are in the first one's axes. The orientations that are tried follow the pure phase's shape and symmetry, so with dopants or vacancies an untried one can lie lower. The other methods keep the main one's orientations, which needn't be their lowest, as the functionals differ in how far they favour a denser one. A phase that wasn't found may last in an orientation that fits less well. Two cells' levels are lined up by the mean electrostatic potential at their O atoms. There is no vibrational, surface or interface energy.", "known_errors": ["The checks against measurements give mean differences, for r²SCAN+rVV10 unless another method is named. Our marks were set beforehand. A value's is in brackets, and changes between compositions or stresses have to be within 50% of their size, with 80% going the right way.", "The polar phase's lattice constants, against measured ones of HfO2 with Ce, Y or Zr and of ZrO2: 0.6% off on 16 values (mark 1%). This met our marks.", "The HSE06 gap, against a film of Hf0.5Zr0.5O2: 6% too high on 1 value (mark 10%). This met our marks.", "The tetragonal phase's energy over the monoclinic's at 0 K, against the heats of that change in hot HfO2 and ZrO2: 28% too high on 2 values (mark 30%); the change is 98% off. This missed our marks.", "Whether the dopants with which one lab found a high remanent polarisation (Y, La, Sr, Ba, Nd, Sm and Er) favour polar over monoclinic HfO2, at 6.25%, more than those with a low one (Al, Ga, In, Mg, Co and Ni): 42 of 42 pairs go the right way. This met our marks. The order within either group wasn't tested.", "Which way HfO2's phases move with more Y, Sr, Ba, Mg or Ce, against experiment: 5 of 6 go the right way. This met our marks. The wrong one is Mg's.", "Other dopants weren't checked, nor the effects of vacancies or strain.", "VASP's r²SCAN+rVV10 differs by 6% on 23 energies (of 36 meV per formula unit on average).", "In undoped crystals, on 33 energies (of 47 meV per formula unit on average), the differences from the RPA are 6% for r²SCAN+rVV10, 33% for r²SCAN, 13% for PBEsol, 35% for LDA and 50% for HSE06.", "A doped cell's stress-free phases are searched twice, the second time harder. So a lower form may remain.", "Another quasi-random arrangement of the dopants changed 84 energies between phases by 24% on average, and 28 meV per formula unit at most."], "doubts": ["Some of these results are doubtful; see the notes after them."], "energy_over_the_polar_phase_meV_per_formula_unit": {"monoclinic (P2₁/c)": {"r²SCAN+rVV10": -47.8, "r²SCAN": -63.8, "PBEsol": -64.2, "LDA": -53.3, "HSE06": -73.4, "methods_agree_on_the_sign": "yes"}, "antipolar orthorhombic (Pbca)": {"r²SCAN+rVV10": -30.9, "r²SCAN": -24.7, "PBEsol": -27.3, "LDA": -30.7, "HSE06": -20.3, "methods_agree_on_the_sign": "yes"}, "tetragonal (P4₂/nmc)": {"r²SCAN+rVV10": 57.8, "r²SCAN": 51.3, "PBEsol": 50.1, "LDA": 55.6, "HSE06": 47.4, "methods_agree_on_the_sign": "yes"}, "best-oriented polar": {"r²SCAN+rVV10": -16.1, "r²SCAN": -15.5, "PBEsol": -14.7, "LDA": -14.9, "HSE06": -14.0, "methods_agree_on_the_sign": "yes"}}, "lowest_of_these": {"r²SCAN+rVV10": "monoclinic", "r²SCAN": "monoclinic", "PBEsol": "monoclinic", "LDA": "monoclinic", "HSE06": "monoclinic"}, "changes": {"from": "Hf0.5Zr0.5O2 with Ba on 3.12% of the cation sites and compensating vacancies on 1.56% of the O sites, as a (001) film at 0% biaxial strain", "the monoclinic (P2₁/c) phase's energy over that of the polar phase in the film's named orientation, in meV per formula unit": {"r²SCAN+rVV10": -28.4, "r²SCAN": -31.6, "PBEsol": -29.9, "LDA": -29.8, "HSE06": -34.0, "methods_agree_on_the_sign": "yes"}, "the antipolar orthorhombic (Pbca) phase's energy over that of the polar phase in the film's named orientation, in meV per formula unit": {"r²SCAN+rVV10": -14.8, "r²SCAN": -11.3, "PBEsol": -13.9, "LDA": -16.2, "HSE06": -8.0, "methods_agree_on_the_sign": "yes"}, "the tetragonal (P4₂/nmc) phase's energy over that of the polar phase in the film's named orientation, in meV per formula unit": {"methods_agree_on_the_sign": "no", "note": "In the other case the tetragonal cell has lost many of its eighth bonds."}, "the best-oriented polar phase's energy over that of the polar phase in the film's named orientation, in meV per formula unit": {"r²SCAN+rVV10": -16.1, "r²SCAN": -15.5, "PBEsol": -14.7, "LDA": -14.9, "HSE06": -14.0, "methods_agree_on_the_sign": "yes"}, "the polar phase's gap, in eV": {"r²SCAN+rVV10": -0.21, "r²SCAN": -0.17, "PBEsol": -0.17, "LDA": -0.22, "HSE06": -0.22, "methods_agree_on_the_sign": "yes"}, "the polar phase's last filled and first empty levels, in eV": {"HSE06": [0.05, -0.17]}}, "phases": {"polar orthorhombic (Pca2₁)": {"search": "PET-MAD relaxed 17 starts, of which 17 kept this phase, and r²SCAN+rVV10 refined 1.", "r²SCAN+rVV10": {"a_b_c_A": [5.377, 5.143, 5.034], "angles_deg": [90.0, 90.2, 90.0], "volume_per_cation_site_A3": 34.81, "by_element": {"Ba": {"coordination": 7.0, "bond_A": 2.616, "bader_charge_e": 1.54}, "Hf": {"coordination": 6.5, "bond_A": 2.138, "bader_charge_e": 2.73}, "Zr": {"coordination": 6.5, "bond_A": 2.153, "bader_charge_e": 2.69}, "O": {"coordination": 3.3, "bond_A": 2.147, "bader_charge_e": -1.36}}, "mean_anion_shifts_from_fluorite_A": {"tetragonal_along_a": 0.377, "polar_along_c": 0.262, "antipolar_along_c": 0.267}, "rms_shift_from_the_pure_phase_A": 0.13}, "r²SCAN": {"a_b_c_A": [5.394, 5.156, 5.053], "angles_deg": [90.0, 90.1, 90.0]}, "PBEsol": {"a_b_c_A": [5.368, 5.138, 5.025], "angles_deg": [90.0, 90.1, 90.0]}, "LDA": {"a_b_c_A": [5.321, 5.099, 4.976], "angles_deg": [90.1, 90.2, 90.0]}, "gap_eV": {"r²SCAN+rVV10": 4.11, "r²SCAN": 4.16, "PBEsol": 3.62, "LDA": 3.58, "HSE06": 5.19}, "lowest_sites_found": [{"what": "anion vacancy", "bonded_sites": ["Ba", "Hf", "Zr"], "nearest_dopant_A": 2.1}]}, "monoclinic (P2₁/c)": {"search": "PET-MAD relaxed 21 starts, of which 21 kept this phase, and r²SCAN+rVV10 refined 2.", "r²SCAN+rVV10": {"a_b_c_A": [5.377, 5.143, 5.147], "angles_deg": [90.2, 99.4, 90.0], "volume_per_cation_site_A3": 35.11, "by_element": {"Ba": {"coordination": 5.8, "bond_A": 2.535, "bader_charge_e": 1.54}, "Hf": {"coordination": 6.6, "bond_A": 2.121, "bader_charge_e": 2.72}, "Zr": {"coordination": 6.6, "bond_A": 2.137, "bader_charge_e": 2.68}, "O": {"coordination": 3.3, "bond_A": 2.132, "bader_charge_e": -1.35}}, "mean_stress_in_the_plane_GPa": -0.6}, "r²SCAN": {"a_b_c_A": [5.394, 5.156, 5.163], "angles_deg": [90.2, 99.5, 90.0]}, "PBEsol": {"a_b_c_A": [5.368, 5.138, 5.145], "angles_deg": [90.2, 99.7, 90.0]}, "LDA": {"a_b_c_A": [5.321, 5.099, 5.103], "angles_deg": [90.2, 99.8, 90.0]}, "gap_eV": {"r²SCAN+rVV10": 4.27, "r²SCAN": 4.29, "PBEsol": 3.73, "LDA": 3.7, "HSE06": 5.36}, "last_filled_and_first_empty_levels'_shifts_from_the_polar_phase_eV": {"HSE06": [0.04, 0.21]}, "lowest_sites_found": [{"what": "anion vacancy", "bonded_sites": ["Ba", "Hf", "Zr"], "nearest_dopant_A": 2.1}]}, "antipolar orthorhombic (Pbca)": {"search": "PET-MAD relaxed 18 starts, of which 18 kept this phase, and r²SCAN+rVV10 refined 1.", "r²SCAN+rVV10": {"a_b_c_A": [5.377, 5.143, 4.951], "angles_deg": [89.8, 89.8, 90.0], "volume_per_cation_site_A3": 34.23, "by_element": {"Ba": {"bond_A": 2.648, "bader_charge_e": 1.55}, "Hf": {"coordination": 6.6, "bond_A": 2.139, "bader_charge_e": 2.73}, "Zr": {"coordination": 6.6, "bond_A": 2.157, "bader_charge_e": 2.68}, "O": {"coordination": 3.3, "bond_A": 2.147, "bader_charge_e": -1.35}}, "mean_stress_in_the_plane_GPa": 5.9}, "r²SCAN": {"a_b_c_A": [5.394, 5.156, 4.966], "angles_deg": [89.8, 89.8, 90.0]}, "PBEsol": {"a_b_c_A": [5.368, 5.138, 4.945], "angles_deg": [89.8, 89.8, 90.0]}, "LDA": {"a_b_c_A": [5.321, 5.099, 4.902], "angles_deg": [89.7, 89.8, 90.0]}, "gap_eV": {"r²SCAN+rVV10": 4.37, "r²SCAN": 4.38, "PBEsol": 3.84, "LDA": 3.83, "HSE06": 5.49}, "last_filled_and_first_empty_levels'_shifts_from_the_polar_phase_eV": {"HSE06": [-0.17, 0.13]}, "lowest_sites_found": [{"what": "anion vacancy", "bonded_sites": ["Ba", "Hf", "Hf"], "nearest_dopant_A": 2.0}]}, "tetragonal (P4₂/nmc)": {"search": "PET-MAD relaxed 19 starts, of which 17 kept this phase, and r²SCAN+rVV10 refined 2.", "r²SCAN+rVV10": {"a_b_c_A": [5.377, 5.143, 5.082], "angles_deg": [88.9, 90.0, 90.0], "volume_per_cation_site_A3": 35.13, "by_element": {"Ba": {"coordination": 8.0, "bond_A": 2.638, "bader_charge_e": 1.56}, "Hf": {"coordination": 6.1, "bond_A": 2.118, "bader_charge_e": 2.72}, "Zr": {"coordination": 6.2, "bond_A": 2.142, "bader_charge_e": 2.69}, "O": {"coordination": 3.1, "bond_A": 2.134, "bader_charge_e": -1.36}}, "mean_stress_in_the_plane_GPa": 6.2, "rms_shift_from_the_pure_phase_A": 0.35, "share_of_Hf_and_Zr_with_eight_bonds_of_those_that_vacancies_allow": 0.29}, "r²SCAN": {"a_b_c_A": [5.394, 5.156, 5.102], "angles_deg": [88.8, 90.1, 90.0]}, "PBEsol": {"a_b_c_A": [5.368, 5.138, 5.077], "angles_deg": [88.8, 90.2, 90.0]}, "LDA": {"a_b_c_A": [5.321, 5.099, 5.024], "angles_deg": [88.9, 90.3, 90.0]}, "gap_eV": {"r²SCAN+rVV10": 4.59, "r²SCAN": 4.64, "PBEsol": 4.1, "LDA": 4.03, "HSE06": 5.75}, "last_filled_and_first_empty_levels'_shifts_from_the_polar_phase_eV": {"HSE06": [-0.15, 0.41]}, "lowest_sites_found": [{"what": "anion vacancy", "bonded_sites": ["Hf", "Hf", "Hf", "Hf"], "nearest_dopant_A": 4.1}]}, "best-oriented polar": {"search": "PET-MAD relaxed 18 starts, of which 18 kept this phase, and r²SCAN+rVV10 refined 2.", "r²SCAN+rVV10": {"a_b_c_A": [5.377, 5.143, 4.991], "volume_per_cation_site_A3": 34.51, "by_element": {"Ba": {"coordination": 6.9, "bond_A": 2.609, "bader_charge_e": 1.54}, "Hf": {"coordination": 6.5, "bond_A": 2.134, "bader_charge_e": 2.73}, "Zr": {"coordination": 6.5, "bond_A": 2.149, "bader_charge_e": 2.68}, "O": {"coordination": 3.3, "bond_A": 2.142, "bader_charge_e": -1.35}}, "mean_stress_in_the_plane_GPa": 5.2}, "r²SCAN": {"a_b_c_A": [5.394, 5.156, 5.007]}, "PBEsol": {"a_b_c_A": [5.368, 5.138, 4.983]}, "LDA": {"a_b_c_A": [5.321, 5.099, 4.938]}, "gap_eV": {"r²SCAN+rVV10": 4.31, "r²SCAN": 4.33, "PBEsol": 3.79, "LDA": 3.78, "HSE06": 5.4}, "last_filled_and_first_empty_levels'_shifts_from_the_polar_phase_eV": {"HSE06": [-0.1, 0.11]}}, "non-polar orthorhombic (Pbcn)": {"not_found": "It wasn't found without stress, so it wasn't tried as a film."}}, "r²SCAN+rVV10_structure_of_the_polar_phase": {"cell_A": [[10.755, 0.0, 0.0], [0.0, 10.287, 0.0], [-0.027, -0.006, 10.067]], "fractional_positions": {"Ba": "0.9914 0.9733 0.9853", "Hf": "0.0189 0.0103 0.5014; 0.9850 0.2469 0.7528; 0.0192 0.5010 0.4972; 0.9847 0.7397 0.2601; 0.2667 0.2417 0.4994; 0.2724 0.7465 0.5023; 0.4815 0.2447 0.2495; 0.4852 0.2446 0.7507; 0.5121 0.5056 0.0016; 0.5172 0.5070 0.5030; 0.4845 0.7432 0.2527; 0.7353 0.0138 0.7459; 0.7615 0.2481 0.0028; 0.7699 0.2430 0.4995; 0.7478 0.7373 0.0124", "Zr": "0.9870 0.2404 0.2453; 0.0169 0.5150 0.0031; 0.9920 0.7330 0.7279; 0.2318 0.0084 0.2510; 0.2390 0.0114 0.7487; 0.2596 0.2408 0.9977; 0.2365 0.5092 0.2497; 0.2380 0.5064 0.7515; 0.2724 0.7444 0.0016; 0.5137 0.0122 0.0015; 0.5180 0.0121 0.4980; 0.4894 0.7444 0.7498; 0.7362 0.0144 0.2459; 0.7341 0.5052 0.2559; 0.7378 0.5085 0.7533; 0.7644 0.7473 0.5026", "O": "0.1392 0.1462 0.1296; 0.1131 0.1429 0.3762; 0.1396 0.1416 0.6201; 0.1222 0.1612 0.8663; 0.0677 0.4114 0.1765; 0.1829 0.4058 0.4273; 0.0698 0.4101 0.6754; 0.1848 0.4179 0.9304; 0.1398 0.6461 0.1255; 0.1120 0.6383 0.3764; 0.1418 0.6427 0.6221; 0.1077 0.6524 0.8741; 0.0773 0.8991 0.2095; 0.1885 0.9130 0.4443; 0.0660 0.9118 0.6896; 0.2070 0.9052 0.9213; 0.3875 0.1101 0.1235; 0.3642 0.1122 0.3744; 0.3914 0.1128 0.6237; 0.3655 0.1115 0.8733; 0.3191 0.3449 0.1778; 0.4328 0.3457 0.4274; 0.3193 0.3441 0.6760; 0.4318 0.3452 0.9242; 0.3907 0.6086 0.1264; 0.3625 0.6126 0.3750; 0.3918 0.6101 0.6241; 0.3642 0.6109 0.8744; 0.3261 0.8449 0.1787; 0.4361 0.8454 0.4272; 0.3248 0.8439 0.6766; 0.4486 0.8414 0.9288; 0.6318 0.1467 0.1224; 0.6146 0.1444 0.3717; 0.6400 0.1470 0.6223; 0.6082 0.1394 0.8724; 0.5671 0.4063 0.1762; 0.6815 0.4068 0.4295; 0.5699 0.4109 0.6804; 0.6816 0.4137 0.9292; 0.6324 0.6400 0.1332; 0.6095 0.6428 0.3811; 0.6424 0.6429 0.6308; 0.6109 0.6415 0.8818; 0.5766 0.9035 0.1730; 0.6859 0.9103 0.4254; 0.5738 0.9104 0.6761; 0.7096 0.9109 0.9262; 0.8721 0.1231 0.1286; 0.8667 0.1063 0.3769; 0.8915 0.1117 0.6239; 0.8477 0.1361 0.8622; 0.8196 0.3522 0.1739; 0.9313 0.3440 0.4228; 0.8188 0.3486 0.6703; 0.9279 0.3617 0.9189; 0.8844 0.6145 0.1229; 0.8597 0.6120 0.3755; 0.8902 0.6025 0.6211; 0.8629 0.6492 0.8737; 0.8280 0.8493 0.1686; 0.9368 0.8384 0.4385; 0.8249 0.8477 0.6803"}}, "notes_on_the_results": {"doubts": ["The cell that is listed as tetragonal is so only on average. It has distorted with the cell's own period, and only 29% of the Hf and Zr that could have eight bonds keep them. An undistorted tetragonal phase would lie higher."]}, "run_times": ["one phase's search with PET-MAD, and its r²SCAN+rVV10 relaxations in our DFT code, 5 runs (95 atoms): 437 to 1,236 s each on 4 vCPUs (AMD EPYC).", "one phase's search with PET-MAD, and its r²SCAN+rVV10 relaxations in our DFT code, 5 runs (95 atoms): 582 to 2,456 s each on 8 vCPUs (AMD EPYC).", "tighter r²SCAN+rVV10 relaxations of the phases in our DFT code, 6 runs (95 atoms): 79 to 114 s each on 8 vCPUs (AMD EPYC 9755, Intel Xeon).", "one phase's r²SCAN+rVV10 relaxations in our DFT code as a clamped film, with starts and steps from PET-MAD, 5 runs (95 atoms): 141 to 803 s each on 8 vCPUs (AMD EPYC 9755, Intel Xeon).", "r²SCAN+rVV10 single points in our DFT code, with a search for lower electronic states and Bader charges (95 atoms): 1,951 s on 8 vCPUs (AMD EPYC 9755).", "the phases, bands and saddle relaxed again in r²SCAN, in our DFT code, with steps from PET-MAD (95 atoms): 1,668 s on 8 vCPUs (AMD EPYC 9755).", "tighter r²SCAN relaxations of the phases in our DFT code (95 atoms): 296 s on 8 vCPUs (AMD EPYC 9755).", "r²SCAN single points in our DFT code, with a search for lower electronic states (95 atoms): 902 s on 8 vCPUs (Intel Xeon 6975P-C).", "the phases, bands and saddle relaxed again in PBEsol, in our DFT code, with steps from PET-MAD (95 atoms): 2,005 s on 8 vCPUs (AMD EPYC 9755).", "tighter PBEsol relaxations of the phases in our DFT code (95 atoms): 217 s on 8 vCPUs (AMD EPYC 9755).", "PBEsol single points in our DFT code, with a search for lower electronic states (95 atoms): 195 s on 8 vCPUs (AMD EPYC 9755).", "the phases, bands and saddle relaxed again in LDA, in our DFT code, with steps from PET-MAD (95 atoms): 2,670 s on 8 vCPUs (AMD EPYC 9755).", "tighter LDA relaxations of the phases in our DFT code (95 atoms): 271 s on 8 vCPUs (AMD EPYC 9755).", "LDA single points in our DFT code, with a search for lower electronic states (95 atoms): 236 s on 8 vCPUs (AMD EPYC 9755).", "HSE06 single points in our DFT code, with a search for lower electronic states, 4 runs (95 atoms): 14 to 74 s each on one H100."]}